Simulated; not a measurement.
{"formula": "CsSbClF3", "space_group": "I-42m", "property": "large polarons", "method": {"name": "r²SCAN, by Fröhlich's model and Feynman's solution of it, from the band masses, the Born charges and the vibrations at Γ", "program": "dft", "known_error": "In our tests on six simple semiconductors and halides, the electrons' coupling lay within 20% of the value that follows from measurements in five (listed by Devreese, arXiv:cond-mat/0004497) and was half of it in CuCl (whose measured phonon we took from memory), and holes, edges of d or f bands and compounds of Pb, Bi or Po weren't tested."}, "notes": ["Spin–orbit coupling is left out. Where an edge is made of the levels of Sb, other than s levels, it can change that carrier's mass severalfold, and the other values change with the mass.", "Masses are in electron masses, at the polar phonons' energy from each band edge, and α is the Fröhlich coupling. The model leaves out short-range forces, which can trap a carrier whatever its α.", "Here k is in the reciprocal vectors of the cell that is given.", "The remaining notes are on the crystal's structure and ground state.", "The gap of a halide in r²SCAN is typically 25 to 35% too narrow, by our tests.", "With spin–orbit coupling a gap in r²SCAN is usually too narrow, so it needn't be nearer the real one than the gap without."], "caution": "Some of these results are doubtful; see the notes after them.", "values": {"electron_frohlich_coupling": null, "electron_polaron_binding_meV": null, "electron_polaron_mass_m_e": null, "hole_frohlich_coupling": 11.3, "hole_polaron_binding_meV": null, "hole_polaron_mass_m_e": null, "mean_longitudinal_polar_phonon_meV": 24}, "structure": {"cell": {"a": 9.898, "c": 11.705}, "sites": [["Cs", "4d", 0, 0.5, 0.25], ["Cs", "4e", 0, 0, 0.1964], ["Sb", "8i", 0.2105, 0.2105, 0.459], ["Cl", "8f", 0.2912, 0, 0], ["F", "8i", 0.2209, 0.2209, 0.8148], ["F", "16j", 0.0316, 0.2243, 0.3829]], "relaxed_in": "r²SCAN", "starting_structure": "a measured one from the Crystallography Open Database"}, "ground_state": {"method": "r²SCAN", "program": "dft", "energy_above_hull_meV_per_atom": 0, "magnetic_order": "none"}, "notes_on_the_results": {"notes": ["ε∞ is 2.74 and ε₀ is 13.4, and 1/ε∞ − 1/ε₀, as a mean over directions, is 0.284. The longitudinal polar modes that screen most lie between 9 and 64 meV. One mean stands for them only roughly.", "Electrons, at a point near k = (0.73, 0, 0.07): the conductivity mass is 1.2, and α uses ⟨√m⟩² = 2.4. Summed over the polar modes, α is 11.01, and with a mean phonon of 24 meV the length √(ħ/2mω) is 8.1 Å. The polaron is bound by 381 meV, and its mass is 720. With the band's anisotropy, the coupling adds to the polaron's mass, to first order, as α = 20.03 would in a round band. By direction and band, the masses run from about 0.43 to 30 or more, so one mass stands for them only roughly. The polaron's binding and mass are unsure, since so strongly coupled a carrier may well trap itself and hop, which a large polaron's model doesn't describe. The conductivity mass and the polaron's mass are unsure, since they depend on how the band is interpolated and averaged between the calculated directions. None of these numbers for the electrons counts as a value, since in some directions their band turns back short of the energy at which its mass is fitted, so that the fitted masses jump from one direction to the next.", "Holes, at Γ: the conductivity mass is 1.9, and α uses ⟨√m⟩² = 2.5. Summed over the polar modes, α is 11.27, and with a mean phonon of 24 meV the length √(ħ/2mω) is 7.9 Å. The polaron is bound by 391 meV, and its mass is 880. With the band's anisotropy, the coupling adds to the polaron's mass, to first order, as α = 15.43 would in a round band. By direction and band, the masses run from about 1.2 to 56 or more, so one mass stands for them only roughly. The polaron's binding and mass count as no value, since so strongly coupled a carrier may well trap itself and hop, which a large polaron's model doesn't describe. The conductivity mass and the polaron's mass are unsure, since they depend on how the band is interpolated and averaged between the calculated directions.", "Each band within 0.12 eV of an edge is calculated out to 0.4 Å⁻¹ from it, and interpolated smoothly between the calculated directions. The conductivity mass is from the carriers' mean squared speed in those bands, by Boltzmann's weights. Their kT is set to two fifths of the phonons' energy, so that a parabolic band's current would be carried at that energy.", "For the coupling and the range of masses, a band is taken as a parabola in each direction, which understates α and the polaron's mass where it flattens further out. Where it doesn't reach the phonons' energy, the parabola is fitted where it comes nearest to that, and is rough. In the coupling, a split-off band counts by its Boltzmann factor at 300 K, or is left out if it's over 0.04 eV away and flat in some direction. A polaron's mass is the conductivity mass times the factor that Feynman's whole solution gives for the ellipsoid that best fits its band.", "The lowest vibration at Γ, at 22 cm⁻¹, is too near zero to tell whether the crystal would distort."]}, "run_times": {"this_property": ["r²SCAN DFPT Γ-point phonons, permittivity and Born charges with their ground state (24 atoms, 16 k-points, further k-points of its own for the field's response): 2.0 min on 16 vCPUs (Intel Xeon).", "r²SCAN single point with band energies, 2 runs (24 atoms, 16 k-points): 47 s (bands at 49 k-points) and 3.1 min (bands at 197 k-points) on 16 vCPUs (Intel Xeon).", "r²SCAN single point with band energies (24 atoms, 16 k-points, bands at 1 k-point): 24 s on 4 vCPUs (Intel Xeon).", "Together these used 96 vCPU-minutes."]}}